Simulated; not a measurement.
{"formula": "CrFe2Ni", "space_group": "I-4m2", "property": "magnetic moments under pressure", "method": {"name": "r²SCAN, from cells of slightly less and more volume with the shape and atoms relaxed, at 0 K", "program": "dft", "known_error": "In our tests of r²SCAN on three strongly magnetic metals, the net moment's fall with pressure was within 12% of the measured one in two of them, but three times too small in YFe₂, and in 29 crystals whose d ln m/d ln V was 1 or more, another meta-GGA found no magnetic order in half, and typically differed by a factor of two in the rest."}, "notes": ["The remaining notes are on the crystal's structure and ground state.", "r²SCAN puts the magnetic metals Cr, Fe and Co too low in energy beside many of their compounds, so one that has been made can seem unstable, most of all where that element is among its competing phases.", "r²SCAN can give a metal moments that are too large, or that the real one lacks, and can choose the wrong order."], "caution": "The crystal's structure or ground state is in some doubt; see the notes after the results.", "values": {"log_moment_slope_with_log_volume": 1.07, "hydrostatic_bulk_modulus_GPa": 155}, "structure": {"cell": {"a": 3.555, "c": 7.41}, "sites": [["Cr", "2a", 0, 0, 0], ["Fe", "2b", 0, 0, 0.5], ["Fe", "2c", 0, 0.5, 0.25], ["Ni", "2d", 0, 0.5, 0.75]], "relaxed_in": "r²SCAN", "starting_structure": "a calculated one from the Alexandria database"}, "ground_state": {"method": "r²SCAN", "program": "dft", "energy_above_hull_meV_per_atom": 141, "magnetic_order": "ferrimagnetic"}, "notes_on_the_results": {"notes": ["With 2% less and more volume (steps of 0.02 in ln V), and the shape and atoms relaxed, in the same magnetic order, the pressure changes by +3.24 and −2.94 GPa, which is a bulk modulus of 155 GPa. Each 1% of volume changes a by 0.34% and c by 0.33%.", "The integral of the spin density's size, which is 2.28 μB per atom, changes by −2.17% when squeezed and by +2.12% when stretched, so d ln m/d ln V is 1.07. The net moment changes by −0.003 and +0.002 μB per formula unit.", "The remaining notes are on the crystal's structure and ground state.", "Another structure of this formula, one from Alexandria in space group I4/mmm, lies 51 meV per atom below the crystal."]}, "run_times": {"this_property": ["r²SCAN relaxation in a fixed cell, 7 runs (4 atoms, 4,500 k-points, spin-polarised, 1 step): 16 to 42 s each on 16 vCPUs (Intel Xeon), summing to 2.7 min."]}}